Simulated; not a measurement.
{"formula": "Sc3CoGe3", "space_group": "C2/m", "property": "relaxed structure and formation energy", "method": {"name": "r²SCAN", "program": "dft", "known_error": "On magnetic metals in our tests, it missed measured formation enthalpies by 0.08 eV per atom and volumes by 2% on average. Its competing phases and elements may have used any of our builds. Put on one zero, their energies agreed within 0.13 meV per atom in nine of ten, but about one magnetic run in fifty ended in another state."}, "notes": ["A learned potential took the relaxation's first steps, and DFT finished it. No distortion of lower symmetry was looked for, except any that an order of spins or orbitals brings, so the crystal may be unstable against one.", "The hull is built from a list of measured and predicted phases of these elements, in the same method. Most of those were relaxed by a learned potential and then loosely by DFT, which in a few left the potential's cell as it was.", "In our tests the cohesive energies of 22 transition metals missed by 0.4 eV per atom on average, and a compound carries its elements' errors in proportion.", "The states at the Fermi level are averaged over about 0.1 eV.", "A label such as Sc1 counts that element's sites, in the structure's order.", "The formation energy is relative to hcp Sc (ferromagnetic in r²SCAN, unlike the real metal; the moments lower that metal by about 40 meV per Sc atom), ferromagnetic fcc Co (lower in r²SCAN than its usual form) and diamond Ge.", "Our list of phases has no other structure of this formula, so none was compared.", "r²SCAN puts the magnetic metals Cr, Fe and Co too low in energy beside many of their compounds, so one that has been made can seem unstable, most of all where that element is among its competing phases. In our tests, the formation energies of CoSb, Co₂P, Zr₂Co, HfCo₂, FeGe, FeSi and Cr₃Si lay about 0.1 to 0.2 eV per atom above measured ones, but those of Pt's alloys with Cr or Fe (CrPt₃, FePt, FePt₃ and Fe₃Pt) lay about as far below.", "r²SCAN can give a metal moments that are too large, or that the real one lacks, and can choose the wrong order."], "caution": "Some of these results are doubtful; see the notes after them.", "structure": {"cell": {"a": 10.014, "b": 4.027, "c": 13.005, "beta": 110.21}, "sites": [["Sc", "4i", 0.0295, 0, 0.3823], ["Sc", "4i", 0.0956, 0, 0.9194], ["Sc", "4i", 0.2416, 0, 0.227], ["Co", "4i", 0.256, 0, 0.5886], ["Ge", "4i", 0.3634, 0, 0.4499], ["Ge", "4i", 0.3702, 0, 0.9242], ["Ge", "4i", 0.4609, 0, 0.7592]], "relaxed_in": "r²SCAN", "before_relaxation": {"source": "a calculated one from the Alexandria database", "space_group": "C2/m", "cell": {"a": 10.093, "b": 4.023, "c": 13.06, "beta": 110.25}, "sites": [["Sc", "4i", 0.0286, 0, 0.3825], ["Sc", "4i", 0.0964, 0, 0.919], ["Sc", "4i", 0.2395, 0, 0.2279], ["Co", "4i", 0.2585, 0, 0.5872], ["Ge", "4i", 0.3636, 0, 0.4489], ["Ge", "4i", 0.371, 0, 0.9248], ["Ge", "4i", 0.4631, 0, 0.7586]]}}, "values": {"formation_energy_eV_per_atom": -0.801, "energy_above_hull_meV_per_atom": 4, "cohesive_energy_eV_per_atom": 4.87, "band_gap_eV": 0.0, "states_at_fermi_level_per_eV_per_atom": 0.43, "unenhanced_sommerfeld_coefficient_mJ_per_K2_per_mol_of_atoms": 1.02, "density_g_per_cm3": 5.56, "volume_Å3_per_atom": 17.58, "magnetic_order": "antiferromagnetic", "kind_of_order_is_decided_in_this_method": false, "net_moment_μB_per_formula_unit": 0.0, "dimensions_of_bonding": 3, "is_polar": false, "nearest_neighbours_Å": {"Co–Ge": 2.31, "Ge–Ge": 2.59, "Sc–Ge": 2.73}, "neighbours": {"Sc1": "7 Ge at 2.75 to 3.15 Å, 4 Co (1 at 2.85, 2 at 2.87 and 1 at 3.01 Å) and 5 Sc at 3.31 to 3.68 Å", "Sc2": "7 Ge at 2.73 to 3.04 Å and 8 Sc at 3.25 to 3.76 Å", "Sc3": "6 Ge at 2.73 to 2.92 Å, 2 Co at 3.13 Å and 6 Sc at 3.25 to 3.53 Å", "Co": "4 Ge (2 at 2.31, 1 at 2.40 and 1 at 2.45 Å), 6 Sc at 2.85 to 3.13 Å and 2 Co at 3.03 Å", "Ge1": "3 Co (2 at 2.31 and 1 at 2.40 Å), 1 Ge at 2.59 Å and 6 Sc at 2.73 to 3.15 Å", "Ge2": "2 Ge at 2.60 and 2.66 Å and 7 Sc at 2.73 to 3.04 Å", "Ge3": "1 Co at 2.45 Å, 1 Ge at 2.60 Å and 7 Sc at 2.75 to 2.92 Å"}, "lowest_mixture_of_other_formulas": [{"formula": "ScGe", "space_group": "Cmcm", "share_of_atoms": 0.571, "formation_energy_eV_per_atom": -0.895, "structure_is_from": "the Materials Project"}, {"formula": "ScCoGe", "space_group": "Pnma", "share_of_atoms": 0.429, "formation_energy_eV_per_atom": -0.686, "structure_is_from": "the Materials Project"}], "energy_above_that_mixture_meV_per_atom": 4}, "notes_on_the_results": {"notes": ["The relaxed crystal is itself among the listed phases, one from Alexandria.", "The magnetic order is undecided, since the lowest states are too close to rank with confidence."]}, "run_times": {"relaxation_and_ground_state": ["The learned potential PET-OMat, first guess at the structure, which DFT may not use (14 atoms): 7 s on 4 vCPUs (AMD EPYC).", "r²SCAN single point, 2 runs (14 atoms): 15 s (36 k-points, spin-polarised) and 21 s (144 k-points, light settings) on 4 vCPUs (AMD EPYC).", "r²SCAN single point, 21 runs (spin-polarised): from 13 s (14 atoms, 162 k-points, light settings) to 77 s (28 atoms, 240 k-points) on 16 vCPUs (AMD EPYC), summing to 13 min.", "r²SCAN relaxation, 2 runs (spin-polarised): 38 s (14 atoms, 180 k-points, 5 steps) and 45 s (28 atoms, 80 k-points, 4 steps) on 16 vCPUs (AMD EPYC).", "r²SCAN single point with band energies (28 atoms, 240 k-points, bands at 138 k-points, spin-polarised): 2.1 min on 16 vCPUs (AMD EPYC).", "Together these used 4.4 vCPU-hours."]}}